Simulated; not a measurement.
{"material": "amorphous Sb₁₄In₇Ge₅Se₇₄", "family": "infrared chalcogenide glasses", "design": {"base": "Se", "second": "Sb", "second_percent": 14, "third": "Ge", "third_percent": 5, "fourth": "In", "fourth_percent": 7}, "nominal_atomic_percent": {"Ge": 5.0, "In": 7.0, "Sb": 14.0, "Se": 74.0}, "method": "One cell of this glass, which learned potentials quenched from the melt and DFT then relaxed. One cell's values scatter about the glass's. The melts were cooled under a load, which was chosen to bring six trial glasses near their measured densities. So fast a quench leaves more disorder than a real glass has, and the composition may really crystallise or unmix. VASP then calculated the cells in r²SCAN+rVV10 at one k-point, without spin. A cell counts as relaxed if no force is over 0.15 eV/Å. A learned potential proposes how the ions follow a strain or a field, and directions in which it slides are pinned. That can leave one cell's modulus a fifth too high. The moduli are Voigt's averages, an upper bound. Neighbours are counted within 0.4 Å of the sum of their covalent radii but not across four-membered rings, and their means are over the atoms. The mean bond length averages each kind of bond's median. The formation energy is from the elements' crystals and molecules, whose runs had their own cutoff and k-meshes, with no correction. The electrons' responses are plain r²SCAN's. The spectrum is of independent electrons on a finer mesh, with the empty bands raised by HSE06's shift. Tauc's line is fitted where α is 100,000 to 400,000 per cm. The index is at 1550 nm, from that spectrum alone. The index leaves out the defects' absorption, below the Tauc gap or under 0.25 eV in r²SCAN. A nearly gapless cell's index can be a fifth from the others'.", "check_against_measurements": {"summary": "Against measurements on chalcogenide films and glasses, this method's mean error, and its root-mean-square error in a change, were: density 3% low and 4% (32 cases, and 1 with no value); Young's modulus 14% low and 20% (32 cases); index 7% high and 11% (18 cases); dielectric constant κ 4% high and 24% (8 cases, and 2 with no value); Tauc gap 22% low and 29% (27 cases). Over amorphous materials of all sorts, they were 1% high and 2% for 50 bond lengths, and 1% high and 13% for 53 coordination numbers. Between like materials the Tauc gap did no better than predicting no change. There were too few cases to judge dielectric constant κ. No formation energy or thermal conductivity was compared.", "properties": {"density": {"bar": "met", "least_change_taken_as_resolved": "10%"}, "Young's modulus": {"bar": "missed, with an error in a change of 20%, against a bar of 13% and 44% for predicting no change", "least_change_taken_as_resolved": "22%"}, "refractive index": {"bar": "missed, with an error in a change of 11%, against a bar of 3.5% and 22% for predicting no change", "least_change_taken_as_resolved": "13%"}, "mean bond length": {"bar": "missed, with an error in a change of 2.7% among films, against a bar of 2% and 22% for predicting no change", "least_change_taken_as_resolved": "4%"}, "mean coordination number": {"bar": "missed, with an error in a change of 13% (15% among films), against a bar of 10% and 69% for predicting no change", "least_change_taken_as_resolved": "17%"}}, "failed": {"Tauc gap, between like materials": "an error in a change of 29%, against a bar of 9% and 24% for predicting no change"}}, "atoms_in_the_cell": {"Ge": 5, "In": 7, "Sb": 13, "Se": 72}, "density_g_per_cm3": 4.893, "youngs_modulus_gpa": 21.902, "mean_coordination": 2.639, "mean_bond_length_angstrom": 2.569, "formation_energy_ev_per_atom": -0.159, "bulk_modulus_gpa": 18.588, "shear_modulus_gpa": 8.4, "failures": [], "structure_from_the_learned_potential": {"cubic_cell_side_angstrom": 14.128, "positions_angstrom": {"Ge": [[3.221, 5.18, 14.035], [11.539, 6.548, 0.911], [4.047, 2.039, 6.614], [2.762, 1.768, 12.84], [4.629, 10.895, 11.22]], "In": [[12.178, 10.572, 1.211], [0.886, 7.219, 7.605], [2.678, 7.771, 10.968], [4.116, 11.13, 4.57], [8.669, 6.253, 2.451], [10.76, 12.886, 12.746], [10.158, 1.819, 10.013]], "Sb": [[6.863, 11.377, 7.734], [10.125, 13.656, 2.455], [8.745, 5.079, 9.733], [2.146, 10.966, 8.127], [11.713, 5.742, 8.04], [10.471, 0.397, 6.429], [13.529, 0.153, 0.704], [0.659, 7.764, 0.226], [11.608, 11.72, 9.139], [7.909, 3.162, 6.947], [4.096, 13.888, 1.697], [11.849, 11.015, 5.341], [12.722, 6.621, 11.343]], "Se": [[10.314, 2.025, 3.918], [2.408, 5.367, 11.86], [13.434, 1.811, 12.271], [8.671, 0.411, 12.217], [2.726, 12.063, 10.537], [7.467, 7.603, 7.351], [2.065, 4.936, 6.012], [14.126, 2.623, 3.826], [1.682, 8.312, 5.081], [3.276, 7.685, 8.51], [2.528, 13.732, 13.72], [2.846, 6.941, 1.422], [0.159, 9.319, 2.149], [13.592, 5.443, 0.685], [7.553, 2.697, 9.563], [4.97, 10.451, 1.396], [4.014, 2.851, 9.859], [1.042, 4.676, 3.777], [7.63, 2.19, 1.166], [11.388, 7.08, 3.266], [9.466, 12.073, 4.561], [13.327, 12.138, 13.371], [11.028, 7.673, 9.725], [7.874, 0.815, 5.918], [8.557, 7.275, 12.571], [12.692, 12.889, 2.931], [8.103, 8.762, 2.242], [4.426, 0.835, 8.614], [9.637, 13.482, 8.755], [12.279, 0.414, 10.779], [1.812, 2.9, 7.047], [12.838, 7.033, 6.173], [14.001, 9.531, 8.902], [6.929, 6.094, 11.28], [5.998, 9.778, 9.604], [5.982, 12.244, 12.686], [11.02, 2.647, 7.589], [13.675, 13.182, 6.173], [7.179, 13.31, 10.916], [7.751, 9.432, 12.713], [0.747, 10.499, 5.565], [3.943, 9.185, 12.701], [9.75, 11.586, 0.774], [10.422, 10.74, 11.181], [10.509, 4.147, 11.348], [9.889, 4.859, 0.681], [5.915, 5.221, 2.291], [5.608, 4.846, 0.002], [3.827, 0.401, 4.923], [6.464, 8.667, 0.537], [3.113, 1.762, 3.073], [7.454, 0.006, 1.856], [6.942, 9.433, 5.947], [8.401, 5.153, 4.769], [5.415, 3.898, 6.242], [2.113, 3.149, 0.554], [6.694, 3.121, 3.18], [11.409, 8.395, 13.613], [14.016, 5.323, 9.356], [11.965, 3.279, 2.922], [11.087, 1.045, 0.248], [0.813, 13.25, 8.132], [4.921, 2.292, 11.926], [9.33, 6.852, 6.167], [4.038, 8.623, 5.22], [10.502, 10.121, 7.397], [1.342, 2.038, 10.97], [10.657, 9.332, 3.489], [2.539, 12.07, 2.699], [6.304, 11.376, 3.088], [4.563, 12.337, 6.917], [0.195, 8.889, 11.174]]}}, "structure_relaxed_by_dft": {"cubic_cell_side_angstrom": 14.2, "positions_angstrom": {"Ge": [[3.28, 5.266, 14.033], [11.614, 6.6, 0.978], [3.942, 2.046, 6.635], [2.823, 1.853, 12.881], [4.845, 10.948, 11.385]], "In": [[12.327, 10.623, 1.198], [0.946, 7.544, 7.62], [2.668, 7.871, 10.997], [3.761, 10.954, 4.567], [8.648, 6.296, 2.502], [10.915, 12.9, 12.718], [10.142, 1.753, 10.188]], "Sb": [[6.863, 11.486, 7.803], [10.268, 13.715, 2.39], [8.906, 5.072, 9.796], [2.444, 11.151, 8.4], [11.841, 5.95, 7.83], [10.457, 0.37, 6.58], [13.692, 0.102, 0.716], [0.662, 7.796, 0.31], [11.538, 11.659, 9.073], [7.908, 3.122, 7.036], [4.056, 13.955, 1.75], [11.505, 10.943, 5.423], [12.815, 6.539, 11.334]], "Se": [[10.369, 1.936, 3.889], [2.361, 5.45, 11.882], [13.532, 1.768, 12.346], [8.787, 0.381, 12.339], [3.149, 12.377, 10.631], [7.321, 7.635, 7.329], [2.04, 5.096, 6.183], [0.0, 2.77, 3.954], [1.816, 7.791, 4.896], [3.351, 7.992, 8.54], [2.587, 13.886, 13.774], [2.892, 6.977, 1.409], [0.115, 9.286, 2.297], [13.673, 5.474, 0.807], [7.557, 2.72, 9.669], [4.885, 10.522, 1.35], [3.955, 2.809, 9.87], [0.899, 4.922, 4.01], [7.667, 2.115, 0.966], [11.371, 7.139, 3.332], [9.385, 12.168, 4.485], [13.498, 12.168, 13.438], [11.014, 7.564, 9.777], [7.908, 0.76, 5.99], [8.64, 7.309, 12.629], [12.754, 12.926, 2.946], [7.909, 8.802, 2.36], [4.468, 0.814, 8.601], [9.611, 13.526, 8.871], [12.378, 0.379, 10.835], [1.79, 2.962, 7.209], [12.909, 7.57, 6.198], [14.067, 9.675, 9.09], [7.045, 6.117, 11.293], [6.186, 9.857, 9.719], [6.127, 12.3, 12.902], [10.919, 2.649, 7.697], [0.462, 12.955, 5.978], [7.075, 13.551, 11.086], [7.8, 9.432, 12.847], [1.069, 10.713, 5.634], [3.957, 9.253, 12.768], [9.884, 11.658, 0.732], [10.534, 10.729, 11.214], [10.618, 4.087, 11.451], [9.96, 4.924, 0.743], [5.983, 5.195, 2.26], [5.681, 4.973, 14.122], [3.531, 0.364, 4.978], [6.385, 8.681, 0.587], [3.002, 1.773, 3.139], [7.617, 14.193, 1.841], [6.859, 9.525, 6.007], [8.447, 5.158, 4.842], [5.439, 3.76, 6.1], [2.192, 3.231, 0.526], [6.727, 3.023, 3.007], [11.549, 8.437, 13.727], [14.114, 5.51, 9.25], [12.049, 3.194, 2.918], [11.232, 0.992, 0.277], [1.058, 13.422, 8.197], [4.962, 2.385, 11.933], [9.256, 6.949, 6.175], [4.074, 8.362, 4.897], [10.146, 10.09, 7.492], [1.385, 2.031, 10.997], [10.611, 9.389, 3.464], [2.42, 12.139, 2.57], [6.06, 11.463, 3.137], [4.519, 12.316, 6.833], [0.145, 8.902, 11.291]]}}, "run_times": ["melt and quench on a learned NEP in LAMMPS, and an anneal on PET-MAD-S 1.6, 6 runs (97 to 103 atoms): 1,058 to 1,696 s each on 4 vCPUs (AMD EPYC).", "r²SCAN+rVV10 relaxation in VASP, 6 runs (97 to 103 atoms): 881 to 2,306 s each on 16 vCPUs (AMD EPYC).", "r²SCAN response to a field in VASP, with no result, 2 runs: 91 to 153 s each on 16 vCPUs (AMD EPYC).", "r²SCAN+rVV10 elastic constants in VASP, 6 runs (97 to 103 atoms): 816 to 1,645 s each on 16 vCPUs (AMD EPYC).", "HSE06 levels in VASP, 4 runs (97 to 103 atoms): 178 to 279 s each on 16 vCPUs (AMD EPYC, Intel Xeon).", "r²SCAN optical spectrum in VASP, 4 runs (97 to 103 atoms): 672 to 1,467 s each on 16 vCPUs (AMD EPYC).", "r²SCAN response to a field in VASP, 2 runs (97 to 103 atoms): 2,506 to 4,132 s each on 16 vCPUs (AMD EPYC).", "r²SCAN+rVV10 force constants in VASP, 2 runs (97 to 103 atoms): 899 to 1,086 s each on 16 vCPUs (AMD EPYC, Intel Xeon)."]}